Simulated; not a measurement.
{"formula": "PbC12N4H10Br2", "space_group": "P-1", "property": "point defect", "of": {"defect": "P on N's site", "site": ["N", "2i", 0.4851, 0.5581, 0.4728]}, "method": {"name": "r²SCAN+rVV10 supercell at one k-point, searched from several starting structures in PBEsol, relaxed in VASP, given its energies by single points in our DFT code, corrected for its size, and set against HSE06's band edges", "program": "VASP 6.6.1 for the supercells' structures, with our DFT code for their energies, our DFT code for the band edges and the permittivity, and pydefect 0.10.1 for the correction", "known_error": "This sort of defect wasn't checked systematically, but donors' levels deeper than 0.1 eV were 0.4 eV from measured ones on average, and anion vacancies' 0.6 eV; formation energies were 0.5 eV off for Schottky and Frenkel pairs, nearly all in halides, and a like calculation of neutral oxygen vacancies was 0.8 eV off. All those tests but the oxygen vacancies' had VASP's energies for the supercells, and not our DFT code's. The cells weren't relaxed again in our DFT code, which would usually change the energies only slightly."}, "notes": ["Charges from +2 to −2 were calculated, in a supercell of 87 atoms whose images lie 10.3 Å apart. There, at one mean-value k-point, away from Γ, VASP relaxed 16 defect structures with PBEsol, and then, with r²SCAN+rVV10, the best at each charge that the defect held. A relaxation stops, often at its first step in the second functional, once it is predicted to gain under 4 meV more in the first or 8 meV in the second, and that gain is counted. One that runs out of steps may have up to 50 meV left. The size correction (after Kumagai and Oba) uses a static permittivity of 4.2 to 9.0 by axis. Of two sites it is on the one that is lowest at a charge of 0, by 0.96 eV in PBEsol. Its other charges were started only there, and on another site its levels may differ."], "caution": "Some of these results are doubtful; see the notes after them.", "structure": {"cell": {"a": 4.106, "b": 9.303, "c": 10.614, "alpha": 108.6, "beta": 94.8, "gamma": 91.84}, "sites": [["Pb", "1a", 0, 0, 0], ["C", "2i", 0.0389, 0.4074, 0.8062], ["C", "2i", 0.0929, 0.3061, 0.876], ["C", "2i", 0.1729, 0.6383, 0.3114], ["C", "2i", 0.2418, 0.5304, 0.3823], ["C", "2i", 0.2452, 0.8805, 0.2795], ["C", "2i", 0.3155, 0.7867, 0.3551], ["N", "2i", 0.0463, 0.8351, 0.1653], ["N", "2i", 0.4851, 0.5581, 0.4728], ["H", "2i", 0.088, 0.425, 0.3542], ["H", "2i", 0.1579, 0.5209, 0.8421], ["H", "2i", 0.2541, 0.3376, 0.9684], ["H", "2i", 0.3534, 0.9959, 0.3086], ["H", "2i", 0.4804, 0.8258, 0.446], ["Br", "2i", 0.4489, 0.7902, 0.8299]], "relaxed_in": "r²SCAN+rVV10", "starting_structure": "a measured one from the Crystallography Open Database"}, "values": {"host_band_gap_eV": 2.5, "stable_charges": [0], "transition_levels": [], "formation_energy_with_fermi_level_at_valence_band_top_eV": {"0": 1.35, "-1": 3.94}, "formation_energy_with_fermi_level_in_mid_gap_eV": 1.35, "growth_for_these_energies": {"chemical_potentials_from_elements_at_0_K_eV": {"P": -1.49, "N": -0.14}, "in_equilibrium_with": ["the phases into which the crystal would decompose, in its place", "elemental C", "elemental Pb", "solid NH₃ from the Materials Project", "solid C₃H₆N₆", "solid PbP₆N₁₂H₄ (structure by analogy)"]}}, "ground_state": {"method": "r²SCAN+rVV10", "program": "our DFT code", "energy_above_hull_meV_per_atom": 253, "magnetic_order": "none"}, "notes_on_the_results": {"notes": ["Aligned by the mean electrostatic potential, HSE06's valence-band top lies 0.35 eV below r²SCAN+rVV10's, and its conduction-band bottom 0.39 eV above r²SCAN+rVV10's, whose gap is 1.76 eV with the supercell's settings. These values leave out spin–orbit coupling, which narrows the ground state's gap by 0.03 eV. Unless it is said below, a deep level stays put while those edges move, so its depth changes by that edge's shift.", "The formation energies and levels are from single points in our DFT code with r²SCAN+rVV10, at the same k-point, on the structures that VASP relaxed: the perfect cell's and the defect's at charges of 0 and −1, and also as the trapped hole distorts it. The elements' energies are our DFT code's too, as the chemical potentials are. The structures, the spins, the orbitals that decide which states count and the relaxation that follows a capture are VASP's. So are r²SCAN's own gap and band edges above, and the energy by which the perfect crystal traps a carrier, which therefore compares only roughly with the energies here.", "No negative state was found to be stable in the gap (though the crossing (0/−1) lies only 0.10 eV inside the conduction band).", "At a charge of 0, it has 1 C at 1.68 Å and 1 N at 1.69 Å, where N had 1 C at 1.29 Å and 1 N at 1.38 Å, and lies 0.6 Å off the site, and 2 H atoms have moved 0.7 to 0.8 Å off their sites. At a charge of +1 the defect has the localised hole. 29% of its orbital is on one Pb, with 46% in all on four Br and 15% in all on two N nearby. The Pb's 2 bonds to N, of 2.57 to 2.60 Å, shorten by 0.09 Å, and its 4 bonds to Br, of 2.93 to 3.11 Å, shorten by between 0.07 and 0.26 Å.", "By these energies the crystal can't form from Br₂, H₂ and N₂ at 1000 K and 1 bar (−1.08 eV for Br, −0.71 eV for H and −1.03 eV for N), so, of the growths that its competing phases allow, the one that needs the least of those gases is taken, whether or not it is the best. These energies put the crystal 253 meV per atom above its competing phases of other formulas, so it is taken as level with them, which narrows the chemical potentials' range or fixes them.", "The following capture's numbers are only for information, and aren't settled, since the energy of one of its two charges isn't. At a charge of +1 the defect can capture an electron from the conduction-band bottom, which frees 2.00 eV. The atoms then move, by 4.3 amu^½ Å in mass-weighted distance, and give 0.62 eV to phonons, so the emission peaks at 1.38 eV. Of that relaxation, 0.22 eV is the correction for the cell's size, mostly for the ions' polarisation beyond it. The motion and its forces are only those within the cell. By the forces that set off that motion, the phonons' mean energy is 29 meV, and so the Huang–Rhys factor is 21. That makes the band 0.32 eV wide at half its height in the cold, and 0.44 eV at 300 K. The two states' parabolas cross 0.77 eV up, which is the classical barrier to capture without light. Any error in HSE06's gap passes into these energies.", "A hole traps itself beside it by 0.49 eV, and in the perfect crystal by 0.34 eV, both by VASP, so the defect hardly binds it, and the energy and levels at a charge of +1 aren't counted.", "These numbers aren't settled, and are only for information. With the Fermi level at the valence-band top, the formation energy came out at 0.85 eV at a charge of +1. A localised carrier's energy is from an orbital of the distorted cell without it, and moves with its band edge from r²SCAN to HSE06. Counted from the valence-band top, the runs put the level (+1/0) at 0.50 eV.", "No growth is in equilibrium with so unstable a crystal. Its own atoms' chemical potentials are on average 0.25 eV higher than those that are used, and one element's may be many times that, which would shift the formation energies, but not the levels. The supercell's shape and volume were held, and the strain around this P reaches its images, so the formation energies may be too high or too low.", "At a charge of −1, where it isn't stable, the last carriers may be the band's own, which only so small a cell holds near the defect. An electron that might trap itself beside it wasn't sought. Only the nearest neighbours are listed, so longer bonds may be left out. In such a compound of Pb, HSE06's gap may be too wide as well as too narrow, and the levels' depths err with it. The edges' error also passes into the formation energies of charged states, and of those with a shallow or localised carrier.", "The remaining notes are on the crystal's structure and ground state.", "Spin–orbit coupling narrows the gap in r²SCAN+rVV10 little, if at all. In our tests on such compounds of Pb, Bi or Po, that gap was typically 20 to 30% narrower than HSE06's, which may itself be too wide."]}, "run_times": {"this_property": ["Our DFT code, r²SCAN single point, 2 runs (29 atoms): 8 s (30 k-points) and 11 s (120 k-points) on 16 vCPUs (AMD EPYC).", "Our DFT code, r²SCAN single point with band energies, 3 runs (29 atoms, 30 k-points): from 6 s (bands at 23 k-points) to 15 s (bands at 15 k-points) on 16 vCPUs, summing to 33 s.", "Our DFT code, HSE06 single point with band energies (29 atoms, 30 k-points, bands at 3 k-points): 6.4 min on 16 vCPUs (Intel Xeon).", "Our DFT code, r²SCAN single point with band energies (29 atoms, 63 k-points, bands at 4 k-points): 8 s on 16 vCPUs (AMD EPYC).", "Our DFT code, r²SCAN DFPT Γ-point phonons, permittivity and Born charges with their ground state (29 atoms, 48 k-points, further k-points of its own for the field's response): 1.9 min on 16 vCPUs (Intel Xeon).", "pydefect, finite-size charge corrections, 32 runs: 2 to 11 s each on 4 vCPUs (AMD EPYC), summing to 2.5 min.", "Our DFT code, r²SCAN+rVV10 single point, 4 runs (87 atoms, 1 k-point): from 27 s to 71 s (spin-polarised, charged cell) on 4 vCPUs (Intel Xeon), summing to 3.0 min.", "Our DFT code, r²SCAN+rVV10 single point with band energies, 2 runs (29 atoms, 63 k-points): 26 s (bands at 4 k-points) and 26 s (bands at 13 k-points) on 4 vCPUs (Intel Xeon).", "Its runs, timed or not, include those on the perfect crystal, and any on an element, but not those behind its hull of competing phases."]}}